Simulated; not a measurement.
{"formula": "Pd2NbIn", "space_group": "P4/mmm", "property": "Bader charges", "method": {"name": "r²SCAN, with Bader's analysis of the density", "program": "our DFT code", "known_error": "In our tests on over 100 crystals, our DFT code's and VASP's mean charges of an element differed by 0.01 e in the median, and by about 0.3 e at most, in perchlorates, where our DFT code's match a calculation with all the electrons."}, "notes": ["A Bader charge is not an oxidation state: in a salt it's usually smaller, and in an alloy it also counts how the atoms share the space.", "Our own script averages the atoms' charges, and gives any maximum of the density on a bond between two like atoms of a non-metal or metalloid to those atoms.", "Electrons between the atoms, as in an electride, count as an atom's unless the density has a maximum there."], "structure": {"cell": {"a": 2.952, "c": 7.698}, "sites": [["Pd", "2g", 0, 0, 0.2486], ["Nb", "1c", 0.5, 0.5, 0], ["In", "1d", 0.5, 0.5, 0.5]], "relaxed_in": "r²SCAN", "starting_structure": "a calculated one from the Alexandria database"}, "values": {"mean_charges_e": {"Pd": -0.77, "Nb": 1.03, "In": 0.51}, "mean_basin_volumes_Å3": {"Pd": 18.1, "Nb": 14.7, "In": 16.1}}, "ground_state": {"method": "r²SCAN", "program": "our DFT code", "energy_above_hull_meV_per_atom": 74, "magnetic_order": "none"}, "run_times": {"this_property": ["Our DFT code, r²SCAN single point with Bader charges (4 atoms, 2,904 k-points): 28 s on 4 vCPUs (Intel Xeon)."]}}